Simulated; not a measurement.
{"formula": "Cs3Tl2PuO6", "space_group": "C2/m", "property": "orbital make-up of the electronic states", "method": {"name": "r²SCAN+U (U = 1 eV on Pu), with Löwdin's projections of the states", "program": "dft", "known_error": "We haven't tested it with a U on an f shell, and without a U another choice of orbitals often changes a share by 10 to 60% of itself, and typically moves a centre by 0.1 eV, or by 0.3 for an early metal's d and 0.7 for a metal's p."}, "notes": ["The DFT code projects the states on free atoms' orbitals, made orthogonal by Löwdin's method, and our own script averages over energy, so counts and shares are approximate.", "A shell's centre is the mean energy of the middle 80% of its filled states, over all its element's atoms, and its marks are the means around their 10% and 90% points. Its count includes its share of the bonds, so a formally empty shell has one too.", "What a shell has below the lowest energy that is counted, as in the 2s bands of N, O and F, is left out, so its count can be short.", "Energies are from the valence-band top, and states are counted down to −12 eV, or −17 for Cs 5p and Tl 6s. A shell may have gaps between its marks, so its centre is a mean and needn't be a level. Weight in a distant band can pull a mark far out, and the centre too.", "The U lowers the filled states of the shell that it acts on and raises the empty ones, so these figures depend on its size.", "In reality the 5f states of Pu are much changed by spin–orbit coupling and by correlation, which are left out, so their figures are only a rough guide.", "The shares of the highest filled and the lowest empty state are means over any states that are degenerate with them. Those within 0.3 eV can differ, since a flatter band nearby can outweigh that state.", "The rest of the states lies in shells that aren't named, such as most elements' outer s, or in no orbital, as between the atoms. Most metals' empty p shells aren't projected on, so their neighbours' counts and shares take in part of that weight.", "The empty d shell of Cs isn't projected on, so the other atoms' shares take in part of that weight.", "The d shell of Pu is wide enough to take in part of the neighbours' states, so its weight in the filled states can be too high.", "These states are calculated without spin–orbit coupling, which would split Cs 5p and Tl 6p.", "The remaining notes are on the crystal's structure and ground state.", "With spin–orbit coupling a gap in r²SCAN+U is usually too narrow, so it needn't be nearer the real one than the gap without.", "r²SCAN+U can choose the wrong magnetic order, or give one to a crystal that really has none."], "caution": "The crystal's structure or ground state is in some doubt; see the notes after the results.", "structure": {"cell": {"a": 7.183, "b": 11.419, "c": 6.961, "beta": 111.24}, "sites": [["Cs", "2a", 0, 0, 0], ["Cs", "4g", 0, 0.324, 0], ["Tl", "4h", 0, 0.1873, 0.5], ["Pu", "2d", 0, 0.5, 0.5], ["O", "4i", 0.3521, 0, 0.6804], ["O", "8j", 0.1813, 0.3688, 0.6807]], "relaxed_in": "r²SCAN+U (U = 1 eV on Pu)", "starting_structure": "a calculated one from the Alexandria database"}, "values": {"filled_shells": {"Cs 5p": {"electrons_per_atom": 5.9, "centre_eV": -7.65, "lower_mark_eV": -8.4, "upper_mark_eV": -6.7}, "Tl 6s": {"electrons_per_atom": 1.8, "centre_eV": -3.19, "lower_mark_eV": -4.7, "upper_mark_eV": -0.4}, "Tl 6p": {"electrons_per_atom": 0.7, "centre_eV": -1.99, "lower_mark_eV": -6.6, "upper_mark_eV": -0.4}, "Pu 6d": {"electrons_per_atom": 1.7, "centre_eV": -3.08, "lower_mark_eV": -5.8, "upper_mark_eV": -1.7}, "Pu 5f": {"electrons_per_atom": 4.7, "centre_eV": -1.49, "lower_mark_eV": -2.5, "upper_mark_eV": -0.6}, "O 2p": {"electrons_per_atom": 4.7, "centre_eV": -1.54, "lower_mark_eV": -3.3, "upper_mark_eV": -0.3}}, "shares_within_0.3_eV_of_the_valence_band_top_percent": {"O 2p": 77, "Tl 6s": 9, "Pu 5f": 4, "Tl 6p": 3, "the rest": 7}, "shares_within_0.3_eV_of_the_conduction_band_bottom_percent": {"Pu 5f": 75, "O 2p": 18, "Tl 6p": 4, "the rest": 4}, "shares_of_the_highest_filled_state_percent": {"O 2p": 78, "Tl 6s": 9, "Pu 5f": 3, "Tl 6p": 2, "the rest": 9}, "shares_of_the_lowest_empty_state_percent": {"Pu 5f": 77, "O 2p": 12, "Tl 6p": 7, "the rest": 5}}, "ground_state": {"method": "r²SCAN+U", "program": "dft", "energy_above_hull_meV_per_atom": 83, "magnetic_order": "antiferromagnetic", "kind_of_order_is_decided_in_this_method": false}, "notes_on_the_results": {"notes": ["The highest energy at which Cs 5p holds most of the states is −6.86 eV, and the next band begins 1.95 eV above that.", "The remaining notes are on the crystal's structure and ground state.", "The ground state's moments on plutonium are the spins alone, without the orbital moments that spin–orbit coupling brings. The real moments on plutonium, and their order, may be quite different, or they may vanish.", "The magnetic order is undecided, since the lowest states are too close to rank with confidence.", "The electrons with a U may settle in several states, and this is the lowest that a search found in this cell."]}, "run_times": {"this_property": ["r²SCAN+U single point with density of states (24 atoms, 48 k-points, 405-point k-mesh for the density of states, spin-polarised): 2.8 min on 16 vCPUs (Intel Xeon)."]}}